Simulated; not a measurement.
{"formula": "MgFe2O4", "space_group": "Imma", "property": "relaxed structure and ground state", "method": {"name": "BLYP", "program": "dft", "in_general": "The crystal is relaxed with density functional theory in a plane-wave PAW code, using BLYP, a GGA functional, with spin. DFT starts from a learned potential's guess (PET-MAD or PET-OMat) where that lies near the starting structure, and from the starting structure too where the guess goes far. A few collinear magnetic orders are tried wherever a moment survives, and the relaxation keeps the starting symmetry unless such an order lowers it. All this is at 0 K, for perfectly ordered crystals, without zero-point energy, spin–orbit coupling, a Hubbard U or long-range dispersion forces.", "caveats": ["The ground state's runs didn't search the filling of the open d or f shell, so a state of lower energy, perhaps with a gap, may have been missed.", "The real crystal is a cubic spinel that is mostly inverse, with Mg and Fe mixed on the octahedral sites. This is an ordered model of the wholly inverse one, in Imma, whose a and b axes lie at 45° to the cube's."]}, "values": {"volume_Å3_per_atom": 10.85, "density_g_per_cm3": 4.37, "formation_energy_eV_per_atom": -1.858, "band_gap_eV": 0.0, "magnetic_order": "ferrimagnetic", "net_spin_moment_μB_per_formula_unit": 0.07, "largest_atomic_spin_moment_μB": 3.45}, "structure": {"cell": {"a": 5.978, "b": 6.046, "c": 8.407}, "sites": [["Mg", "4a", 0, 0, 0], ["Fe", "4c", 0.25, 0.25, 0.25], ["Fe", "4e", 0, 0.25, 0.6208], ["O", "8h", 0, 0.0104, 0.2509], ["O", "8i", 0.241, 0.25, 0.0144]], "relaxed_in": "BLYP", "starting_structure": "a guess, made by putting its elements into the structure of NiFe2O4 from the Materials Project", "before_relaxation": {"space_group": "Imma", "cell": {"a": 5.936, "b": 5.939, "c": 8.341}, "sites": [["Mg", "4a", 0, 0, 0], ["Fe", "4c", 0.25, 0.25, 0.25], ["Fe", "4e", 0, 0.25, 0.6225], ["O", "8h", 0, 0.0135, 0.2477], ["O", "8i", 0.2404, 0.25, 0.0084]]}}, "notes_on_the_results": {"notes": ["Relaxed MgFe₂O₄: space group Imma, 14 atoms in the primitive cell, 10.85 Å³ per atom, 4.37 g/cm³", "Neighbours: Mg has 6 O (4 at 2.09 and 2 at 2.11 Å) [MgO₆ octahedron, angles 85 to 95°]. Fe1 has 6 O (2 at 1.98 and 4 at 2.08 Å) [FeO₆ octahedron]. Fe2 has 4 O (2 at 1.91 and 2 at 1.92 Å) [FeO₄ tetrahedron]. O1 has 3 Fe (1 at 1.91 and 2 at 2.08 Å) and 1 Mg at 2.11 Å. O2 has 2 Fe at 1.92 and 1.98 Å and 2 Mg at 2.09 Å. The shortest Fe–Fe distance is 2.99 Å, Mg–Fe 2.99 Å and Mg–Mg 3.02 Å.", "Formation energy: −1.858 eV per atom, from hcp Mg (space group P6_3/mmc), ferromagnetic bcc Fe (space group Im-3m) and O₂ molecules.", "Magnetism: ferrimagnetic, with a net moment of 0.07 μB per formula unit (μ₀M = 0.011 T). Spins are parallel out to 2.99 Å, and opposed in all of the Fe1–Fe2 pairs at 3.46 Å and in all at 3.54 Å. The moments within atomic spheres, whose radii are about 0.4 of each atom's shortest bond and so grow with it, are Fe1 −3.45, Fe2 3.33, O2 0.05 μB.", "This is the lowest state found from 26 collinear starts. On one structure close to the final one, rougher runs with fewer k-points give the states these energies in meV per Fe, by the share of pairs that are opposed: this order (none of Fe1–Fe1 at 2.99 Å, all of Fe1–Fe2 at 3.46 Å, all at 3.54 Å and none of Fe2–Fe2 at 3.64 Å), −301; none of Fe1–Fe1 at 2.99 Å, none of Fe1–Fe2 at 3.46 Å, all at 3.54 Å and all of Fe2–Fe2 at 3.64 Å, −147; all of Fe1–Fe1 at 2.99 Å, half of Fe1–Fe2 at 3.46 Å, half at 3.54 Å and none of Fe2–Fe2 at 3.64 Å, −123; parallel (1.3 to 3.4 μB on Fe), 0. With each relaxed and with the full k-points, this state lies 171 meV per Fe below parallel spins. The list leaves out further states, from −115 up.", "Band gap (BLYP): none, as the valence and conduction bands overlap, by at least 0.29 eV. The density of states at the Fermi level, averaged over about 0.1 eV, is 0.15 per eV per atom. Its spin polarisation is 3%, in favour of the majority spin. It isn't a half-metal: the majority spin has a gap of 0.19 eV, but the Fermi level lies 0.14 eV above it."]}, "run_times": {"this_calculation": ["The learned potential PET-OMat, first guess at the structure, which DFT may not use (14 atoms): 10 s on 4 vCPUs (AMD EPYC).", "BLYP single point, 25 runs: from 5 s (14 atoms, 5×5×5 k-mesh, light settings) to 25 s (28 atoms, 64 k-points, spin-polarised, light settings) on 4 vCPUs, summing to 5.8 min.", "BLYP single point, 9 runs (spin-polarised): from 6 s (28 atoms, 64 k-points, light settings) to 48 s (14 atoms, 576 k-points) on 16 vCPUs, summing to 2.5 min.", "BLYP relaxation, 8 runs (spin-polarised): from 17 s (14 atoms, 5×5×5 k-mesh, 7 steps) to 90 s (28 atoms, 150 k-points, 8 steps) on 16 vCPUs, summing to 5.5 min.", "BLYP single point with band energies, 4 runs (14 atoms, 576 k-points, spin-polarised): from 14 s (bands at 244 k-points) to 1.8 min (bands at 379 k-points) on 16 vCPUs, summing to 2.5 min.", "Together these used 3.2 vCPU-hours."]}}